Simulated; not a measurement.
{"formula": "CaSiN2", "space_group": "Pbca", "property": "the gap and the moments in a hybrid functional", "method": {"name": "a hybrid functional, starting from the crystal as relaxed in r²SCAN", "program": "dft", "settings": {"hybrid": "r2SCANh"}, "run_in": "r²SCANh", "as_run": ["The DFT code calculated the crystal as relaxed in r²SCAN, with no atom moved, in r²SCANh, which has 10% exact exchange at every range, with the rest of exchange and correlation from r²SCAN."], "in_general": "Bands and any moments are made self-consistent in the hybrid from the ground state's magnetic order, with atoms held and without spin–orbit coupling. The less a crystal screens, the more exact exchange it needs. In our tests against 125 nonmagnetic solids' measured gaps, HSE06 was mostly nearer where PBE0 gave under 5 eV, which averaged 0.5 too wide. PBE0 was nearer above. Beyond 6.5 eV both fell short. The DFT code gives the levels and the moments, and our own scripts find the band edges among them."}, "notes": ["The DFT code calculated the crystal as relaxed in r²SCAN, with no atom moved, in r²SCANh, which has 10% exact exchange at every range, with the rest of exchange and correlation from r²SCAN."], "structure": {"cell": {"a": 5.121, "b": 10.196, "c": 14.788}, "sites": [["Ca", "8c", 0.1521, 0.2257, 0.1875], ["Ca", "8c", 0.241, 0.509, 0.5651], ["Si", "8c", 0.1837, 0.23, 0.4373], ["Si", "8c", 0.2272, 0.5163, 0.812], ["N", "8c", 0.0949, 0.5232, 0.2156], ["N", "8c", 0.1486, 0.7231, 0.0354], ["N", "8c", 0.1953, 0.5732, 0.4091], ["N", "8c", 0.2234, 0.1799, 0.8382]], "relaxed_in": "r²SCAN", "starting_structure": "a measured one from the Crystallography Open Database"}, "values": {"band_gap_by_r²SCANh_in_eV": 4.73}, "notes_on_the_results": {"notes": ["Band gap (r²SCANh): 4.73 eV, direct, at Γ. r²SCAN's own gap is 4.01 eV, and direct."]}, "run_times": {"this_calculation": ["r²SCANh single point with band energies (64 atoms, 8 k-points, bands at 5 k-points): 47 s on 32 vCPUs (AMD EPYC)."]}}